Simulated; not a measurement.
{"formula": "MgSe", "space_group": "Fm-3m", "property": "point defect", "of": {"defect": "F on Se's site"}, "method": {"name": "DD-RSH-CAM supercell at one k-point, with the atoms held where r²SCAN left them after a search in PBEsol, and corrected for its size", "program": "VASP 6.6.1, with our DFT code for the band gap and the permittivities, and pydefect 0.10.1 for the correction", "known_error": "Seventeen donors' levels were 0.19 eV from measured ones on average, but the six deeper than 0.1 eV were 0.4 off and the worst 1.7."}, "notes": ["Charges from +1 to −1 were calculated, in a supercell of 54 atoms whose images lie 11.6 Å apart. There, at one mean-value k-point, away from Γ, VASP relaxed eight defect structures with PBEsol, and then, with r²SCAN, the best at each charge that the defect held. A relaxation stops, often at its first step in the second functional, once it is predicted to gain under 4 meV more in the first or 8 meV in the second, and that gain is counted. One that runs out of steps may have up to 50 meV left. The size correction (after Kumagai and Oba) uses a static permittivity of 17.2.", "Only the nearest neighbours are listed, so longer bonds may be left out.", "A shallow level's depth isn't the hybrid's own, since the model takes its mass and permittivity from the study in r²SCAN.", "The remaining notes are on the crystal's structure and ground state.", "A real form can lie above another if it is made at high pressure or temperature. DFT can also misrank two forms, as r²SCAN puts rutile above anatase, and hcp Co above bcc.", "The gap in r²SCAN is typically 20 to 30% too narrow, by our tests."], "values": {"host_band_gap_eV": 3.09, "stable_charges": [1, 0], "transition_levels": [{"charges": "+1/0", "above_valence_band_eV": 3.08, "below_conduction_band_eV": 0.01, "kind": "shallow donor"}]}, "structure": {"cell": {"a": 5.473}, "sites": [["Mg", "4a", 0, 0, 0], ["Se", "4b", 0.5, 0.5, 0.5]], "relaxed_in": "r²SCAN", "starting_structure": "a measured one from the Crystallography Open Database"}, "ground_state": {"method": "r²SCAN", "program": "our DFT code", "energy_above_hull_meV_per_atom": 11, "magnetic_order": "none"}, "notes_on_the_results": {"notes": ["VASP then ran DD-RSH-CAM on three of the defect's structures and on the perfect cell, with the atoms held. Those are the states that were stable in r²SCAN or might become so, and the hybrid hasn't tested any other charge. The valence-band top is the perfect cell's highest level, moved by r²SCAN's step from its k-point to the true top, and the gap of 3.1 eV is DD-RSH-CAM's by our DFT code. DD-RSH-CAM's share of exact exchange falls from 100% at short range to 17% at long range, which is the inverse of the crystal's electronic permittivity, and is half way between at 0.4 Å.", "As the Fermi level rises through the gap, the defect's charge goes from +1 to 0. (+1/0) is shallow: no deeper state of its electron was found, and a hydrogen-like model with a calculated band mass of 0.3 free-electron masses binds it by roughly 0.014 eV. No negative state was found to be stable in the gap (though the crossing (+1/−1) lies only 0.09 eV inside the conduction band).", "Counting from the valence-band top, the study from r²SCAN's energies, in HSE06's gap of 2.7 eV, has (+1/0) shallow, about 0.014 eV from the conduction-band bottom by a hydrogen-like model.", "At a charge of +1, it has 3 Mg at 2.05 to 2.72 Å, where Se had 6 Mg at 2.74 Å (of which 3 Mg are now 3.27 to 3.60 Å away), and lies 0.8 Å off the site.", "The remaining notes are on the crystal's structure and ground state.", "The crystal lies 11 meV per atom above another structure of this formula, one from the Materials Project in space group P6_3mc."]}, "run_times": {"this_property": ["Our DFT code, r²SCAN DFPT permittivity and Born charges with their ground state (2 atoms, 6×6×6 k-mesh, further k-points of its own for the field's response): 7 s on 4 vCPUs (AMD EPYC).", "Our DFT code, RPA@r²SCAN dielectric matrix at one q-point with its ground state (2 atoms, 2×2×2 k-mesh, 368 empty bands, 150 eV screening cutoff): 2 s on 4 vCPUs (AMD EPYC).", "Our DFT code, DD-RSH-CAM single point (2 atoms, 6×6×6 k-mesh): 4 s on 16 vCPUs (AMD EPYC).", "Our DFT code, DD-RSH-CAM's screened stand-in single point with band energies (2 atoms, 6×6×6 k-mesh, bands at 1 k-point): 5 s on 16 vCPUs (AMD EPYC).", "Our DFT code, r²SCAN single point (2 atoms, 6×6×6 k-mesh): 4 s on 4 vCPUs (AMD EPYC).", "Our DFT code, HSE06 single point with band energies (2 atoms, 6×6×6 k-mesh, bands at 1 k-point): 6 s on 16 vCPUs (AMD EPYC).", "Our DFT code, r²SCAN single point with band energies (2 atoms, 432 k-points, bands at 4 k-points): 6 s on 4 vCPUs (AMD EPYC).", "Our DFT code, r²SCAN DFPT Γ-point phonons, permittivity and Born charges with their ground state (2 atoms, 6×6×6 k-mesh, further k-points of its own for the field's response): 9 s on 4 vCPUs (Intel Xeon).", "pydefect, finite-size charge corrections, 10 runs: 2 to 4 s each on 4 vCPUs (AMD EPYC), summing to 31 s.", "Its runs, timed or not, include those on the perfect crystal, and the semilocal search for the defect's structures."]}}